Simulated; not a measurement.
{"material": "amorphous Y₀.₈Mg₀.₂O₁.₄ on GaN", "family": "amorphous insulators on GaN and silicon carbide", "design": {"channel": "GaN", "host": "Y", "guest": "Mg", "share": 0.2, "nitrogen": 0}, "what": "one periodic stack of amorphous Y₀.₈Mg₀.₂O₁.₄ and GaN(0001), with two interfaces", "formula": "Ga120Mg9Y36H18N120O72", "method": "Quenched from the melt with the learned potential PET-MAD, and partly relaxed in r²SCAN with the channel's inner planes held. The barriers use this stack's line-up, HSE06 edges for the channel, and dielectric-dependent PBE0 edges for the vibrating glass. The channel is two mirrored halves, whose backs are capped with hydrogen and face each other across a gap.", "check_against_measurements": {"summary": "Barriers for holes were compared with 18 photoemission values from three groups, mostly of simple oxides on GaN. A change of insulator within one group's values was 0.63 eV off, against 1.03 eV for predicting no change, but among the metal oxides alone it was hardly better than predicting no change. Barriers for electrons failed the same check (1.6 eV off, no better than no change), and oxynitrides, the interface's own dipole and the other properties are unchecked.", "properties": {"barrier for holes": {"bar": "missed, with an error in a change of 0.63 eV, where 0.5 was allowed and predicting no change gives 1.03", "least_change_taken_as_resolved": "0.65 eV"}}, "failed": {"barrier for electrons": "an error in a change of 1.63 eV, against a bar of 0.50 and 1.60 for predicting no change"}}, "known_limit": "Against 12 measured cases on GaN and SiC, ten of this method's conduction edges were within about 0.8 eV, as often high as low. MgO's was about 3 eV too low, and that of an oxide of Al and Ti 1.5 eV too high. So a change in the barrier for electrons between insulators was no better than predicting none.", "caveats": ["By our own rule, a cell is partly crystallised if its cations' strongest Bragg peak is over half a perfect crystal's. Glassy ones have 0.15 to 0.4 of it, and some lie between.", "The hybrid's gaps of these glasses can miss those of real films by about 2 eV either way. Silica's is 9.9 eV against a measured 8.9 (Afanas'ev and Stesmans, 2000), and MgO's barriers on GaN are 2.3 eV for holes and 0.1 for electrons, against a measured 1.2 and 2.8 (Supardan and colleagues, 2019)."], "quench_ps": 13.8, "partly_crystallised": false, "strongest_bragg_peak_of_the_cations": 0.408, "barriers_ev": {"electrons": 1.835, "holes": 0.822}, "r2scan_gap_at_one_k_point_ev": 2.203, "largest_force_left_ev_angstrom": 0.166, "structure_from_learned_potential": {"lattice_angstrom": [[9.567, 5.524, 0.0], [-9.567, 5.524, 0.0], [0.0, 0.0, 48.41]], "sites_fractional": [["Ga", 0.0084, 0.4961, 0.5812], ["Ga", 0.1697, 0.8347, 0.5814], ["Ga", 0.0057, 0.0094, 0.5829], ["Ga", 0.1754, 0.3376, 0.5784], ["Ga", 0.3323, 0.6686, 0.5793], ["Ga", 0.3426, 0.1709, 0.5798], ["Ga", 0.4961, 0.499, 0.5776], ["Ga", 0.6785, 0.8298, 0.5829], ["Ga", 0.5011, 0.0022, 0.5817], ["Ga", 0.6742, 0.3482, 0.58], ["Ga", 0.841, 0.6693, 0.571], ["Ga", 0.8293, 0.1632, 0.5799], ["N", 0.1643, 0.6677, 0.5662], ["N", 0.336, 0.9997, 0.5666], ["N", 0.1728, 0.1675, 0.5668], ["N", 0.3354, 0.5054, 0.5645], ["N", 0.5101, 0.836, 0.5688], ["N", 0.5051, 0.3377, 0.5655], ["N", 0.6704, 0.6653, 0.5659], ["N", 0.8362, 0.9985, 0.5673], ["N", 0.6666, 0.1734, 0.5679], ["N", 0.8447, 0.5035, 0.5656], ["N", 0.005, 0.8414, 0.5674], ["N", 0.0006, 0.3277, 0.5664], ["Ga", 0.1658, 0.6666, 0.5263], ["Ga", 0.3341, 0.9999, 0.5265], ["Ga", 0.1674, 0.1665, 0.5265], ["Ga", 0.3328, 0.5007, 0.5251], ["Ga", 0.5018, 0.834, 0.5273], ["Ga", 0.5003, 0.3332, 0.5257], ["Ga", 0.6652, 0.6671, 0.525], ["Ga", 0.8338, 0.9994, 0.5268], ["Ga", 0.6661, 0.1669, 0.5268], ["Ga", 0.8348, 0.4977, 0.525], ["Ga", 0.004, 0.8378, 0.5257], ["Ga", 1.0, 0.3324, 0.5262], ["N", 0.0, 0.5, 0.5127], ["N", 0.1667, 0.8333, 0.5127], ["N", 0.0, 0.0, 0.5127], ["N", 0.1667, 0.3333, 0.5127], ["N", 0.3333, 0.6667, 0.5127], ["N", 0.3333, 0.1667, 0.5127], ["N", 0.5, 0.5, 0.5127], ["N", 0.6667, 0.8333, 0.5127], ["N", 0.5, 0.0, 0.5127], ["N", 0.6667, 0.3333, 0.5127], ["N", 0.8333, 0.6667, 0.5127], ["N", 0.8333, 0.1667, 0.5127], ["Ga", 0.0, 0.5, 0.4723], ["Ga", 0.1667, 0.8333, 0.4723], ["Ga", 0.0, 0.0, 0.4723], ["Ga", 0.1667, 0.3333, 0.4723], ["Ga", 0.3333, 0.6667, 0.4723], ["Ga", 0.3333, 0.1667, 0.4723], ["Ga", 0.5, 0.5, 0.4723], ["Ga", 0.6667, 0.8333, 0.4723], ["Ga", 0.5, 0.0, 0.4723], ["Ga", 0.6667, 0.3333, 0.4723], ["Ga", 0.8333, 0.6667, 0.4723], ["Ga", 0.8333, 0.1667, 0.4723], ["N", 0.1667, 0.6667, 0.4591], ["N", 0.3333, 1.0, 0.4591], ["N", 0.1667, 0.1667, 0.4591], ["N", 0.3333, 0.5, 0.4591], ["N", 0.5, 0.8333, 0.4591], ["N", 0.5, 0.3333, 0.4591], ["N", 0.6667, 0.6667, 0.4591], ["N", 0.8333, 1.0, 0.4591], ["N", 0.6667, 0.1667, 0.4591], ["N", 0.8333, 0.5, 0.4591], ["N", 0.0, 0.8333, 0.4591], ["N", 1.0, 0.3333, 0.4591], ["Ga", 0.1667, 0.6667, 0.4186], ["Ga", 0.3333, 1.0, 0.4186], ["Ga", 0.1667, 0.1667, 0.4186], ["Ga", 0.3333, 0.5, 0.4186], ["Ga", 0.5, 0.8333, 0.4186], ["Ga", 0.5, 0.3333, 0.4186], ["Ga", 0.6667, 0.6667, 0.4186], ["Ga", 0.8333, 1.0, 0.4186], ["Ga", 0.6667, 0.1667, 0.4186], ["Ga", 0.8333, 0.5, 0.4186], ["Ga", 0.0, 0.8333, 0.4186], ["Ga", 1.0, 0.3333, 0.4186], ["N", 0.0, 0.5, 0.4054], ["N", 0.1667, 0.8333, 0.4054], ["N", 0.0, 0.0, 0.4054], ["N", 0.1667, 0.3333, 0.4054], ["N", 0.3333, 0.6667, 0.4054], ["N", 0.3333, 0.1667, 0.4054], ["N", 0.5, 0.5, 0.4054], ["N", 0.6667, 0.8333, 0.4054], ["N", 0.5, 0.0, 0.4054], ["N", 0.6667, 0.3333, 0.4054], ["N", 0.8333, 0.6667, 0.4054], ["N", 0.8333, 0.1667, 0.4054], ["Ga", 0.0, 0.5, 0.365], ["Ga", 0.1667, 0.8333, 0.365], ["Ga", 0.0, 0.0, 0.365], ["Ga", 0.1667, 0.3333, 0.365], ["Ga", 0.3333, 0.6667, 0.365], ["Ga", 0.3333, 0.1667, 0.365], ["Ga", 0.5, 0.5, 0.365], ["Ga", 0.6667, 0.8333, 0.365], ["Ga", 0.5, 0.0, 0.365], ["Ga", 0.6667, 0.3333, 0.365], ["Ga", 0.8333, 0.6667, 0.365], ["Ga", 0.8333, 0.1667, 0.365], ["N", 0.1667, 0.6667, 0.3518], ["N", 0.3333, 1.0, 0.3518], ["N", 0.1667, 0.1667, 0.3518], ["N", 0.3333, 0.5, 0.3518], ["N", 0.5, 0.8333, 0.3518], ["N", 0.5, 0.3333, 0.3518], ["N", 0.6667, 0.6667, 0.3518], ["N", 0.8333, 1.0, 0.3518], ["N", 0.6667, 0.1667, 0.3518], ["N", 0.8333, 0.5, 0.3518], ["N", 0.0, 0.8333, 0.3518], ["N", 1.0, 0.3333, 0.3518], ["H", 0.3333, 1.0, 0.3307], ["H", 0.1667, 0.1667, 0.3307], ["H", 0.3333, 0.5, 0.3307], ["H", 0.5, 0.8333, 0.3307], ["H", 0.6667, 0.6667, 0.3307], ["H", 0.6667, 0.1667, 0.3307], ["H", 0.8333, 0.5, 0.3307], ["H", 0.0, 0.8333, 0.3307], ["H", 1.0, 0.3333, 0.3307], ["Ga", 0.0101, 0.5066, 0.9973], ["Ga", 0.1686, 0.8298, 0.0013], ["Ga", 0.9999, 0.0013, 0.9988], ["Ga", 0.169, 0.3361, 0.0073], ["Ga", 0.336, 0.6691, 0.0003], ["Ga", 0.3412, 0.1705, 0.9995], ["Ga", 0.4995, 0.4969, 0.9988], ["Ga", 0.6671, 0.8384, 0.9988], ["Ga", 0.5008, 0.0046, 0.9991], ["Ga", 0.6741, 0.3363, 0.0001], ["Ga", 0.8346, 0.6674, 0.0069], ["Ga", 0.8338, 0.1668, 0.9973], ["N", 0.1691, 0.6656, 0.0144], ["N", 0.3323, 0.0012, 0.0135], ["N", 0.1705, 0.1679, 0.0128], ["N", 0.3369, 0.5016, 0.0143], ["N", 0.5013, 0.8373, 0.0133], ["N", 0.5054, 0.3356, 0.0133], ["N", 0.6659, 0.6675, 0.0124], ["N", 0.8359, 0.0025, 0.0126], ["N", 0.6716, 0.1684, 0.0133], ["N", 0.8422, 0.504, 0.0133], ["N", 0.0016, 0.8362, 0.0135], ["N", 0.9999, 0.3345, 0.0124], ["Ga", 0.1667, 0.6659, 0.0539], ["Ga", 0.3342, 0.0004, 0.0535], ["Ga", 0.1675, 0.1652, 0.0541], ["Ga", 0.3354, 0.5022, 0.0546], ["Ga", 0.5002, 0.8346, 0.0533], ["Ga", 0.5009, 0.3336, 0.0534], ["Ga", 0.6648, 0.6671, 0.0538], ["Ga", 0.8333, 0.0007, 0.0529], ["Ga", 0.6672, 0.1661, 0.0532], ["Ga", 0.8346, 0.4987, 0.0541], ["Ga", 0.0019, 0.8353, 0.0543], ["Ga", 0.9973, 0.3331, 0.0537], ["N", 0.0, 0.5, 0.0669], ["N", 0.1667, 0.8333, 0.0669], ["N", 0.0, 0.0, 0.0669], ["N", 0.1667, 0.3333, 0.0669], ["N", 0.3333, 0.6667, 0.0669], ["N", 0.3333, 0.1667, 0.0669], ["N", 0.5, 0.5, 0.0669], ["N", 0.6667, 0.8333, 0.0669], ["N", 0.5, 0.0, 0.0669], ["N", 0.6667, 0.3333, 0.0669], ["N", 0.8333, 0.6667, 0.0669], ["N", 0.8333, 0.1667, 0.0669], ["Ga", 0.0, 0.5, 0.1073], ["Ga", 0.1667, 0.8333, 0.1073], ["Ga", 0.0, 0.0, 0.1073], ["Ga", 0.1667, 0.3333, 0.1073], ["Ga", 0.3333, 0.6667, 0.1073], ["Ga", 0.3333, 0.1667, 0.1073], ["Ga", 0.5, 0.5, 0.1073], ["Ga", 0.6667, 0.8333, 0.1073], ["Ga", 0.5, 0.0, 0.1073], ["Ga", 0.6667, 0.3333, 0.1073], ["Ga", 0.8333, 0.6667, 0.1073], ["Ga", 0.8333, 0.1667, 0.1073], ["N", 0.1667, 0.6667, 0.1205], ["N", 0.3333, 1.0, 0.1205], ["N", 0.1667, 0.1667, 0.1205], ["N", 0.3333, 0.5, 0.1205], ["N", 0.5, 0.8333, 0.1205], ["N", 0.5, 0.3333, 0.1205], ["N", 0.6667, 0.6667, 0.1205], ["N", 0.8333, 1.0, 0.1205], ["N", 0.6667, 0.1667, 0.1205], ["N", 0.8333, 0.5, 0.1205], ["N", 0.0, 0.8333, 0.1205], ["N", 1.0, 0.3333, 0.1205], ["Ga", 0.1667, 0.6667, 0.1609], ["Ga", 0.3333, 1.0, 0.1609], ["Ga", 0.1667, 0.1667, 0.1609], ["Ga", 0.3333, 0.5, 0.1609], ["Ga", 0.5, 0.8333, 0.1609], ["Ga", 0.5, 0.3333, 0.1609], ["Ga", 0.6667, 0.6667, 0.1609], ["Ga", 0.8333, 1.0, 0.1609], ["Ga", 0.6667, 0.1667, 0.1609], ["Ga", 0.8333, 0.5, 0.1609], ["Ga", 0.0, 0.8333, 0.1609], ["Ga", 1.0, 0.3333, 0.1609], ["N", 0.0, 0.5, 0.1742], ["N", 0.1667, 0.8333, 0.1742], ["N", 0.0, 0.0, 0.1742], ["N", 0.1667, 0.3333, 0.1742], ["N", 0.3333, 0.6667, 0.1742], ["N", 0.3333, 0.1667, 0.1742], ["N", 0.5, 0.5, 0.1742], ["N", 0.6667, 0.8333, 0.1742], ["N", 0.5, 0.0, 0.1742], ["N", 0.6667, 0.3333, 0.1742], ["N", 0.8333, 0.6667, 0.1742], ["N", 0.8333, 0.1667, 0.1742], ["Ga", 0.0, 0.5, 0.2146], ["Ga", 0.1667, 0.8333, 0.2146], ["Ga", 0.0, 0.0, 0.2146], ["Ga", 0.1667, 0.3333, 0.2146], ["Ga", 0.3333, 0.6667, 0.2146], ["Ga", 0.3333, 0.1667, 0.2146], ["Ga", 0.5, 0.5, 0.2146], ["Ga", 0.6667, 0.8333, 0.2146], ["Ga", 0.5, 0.0, 0.2146], ["Ga", 0.6667, 0.3333, 0.2146], ["Ga", 0.8333, 0.6667, 0.2146], ["Ga", 0.8333, 0.1667, 0.2146], ["N", 0.1667, 0.6667, 0.2278], ["N", 0.3333, 1.0, 0.2278], ["N", 0.1667, 0.1667, 0.2278], ["N", 0.3333, 0.5, 0.2278], ["N", 0.5, 0.8333, 0.2278], ["N", 0.5, 0.3333, 0.2278], ["N", 0.6667, 0.6667, 0.2278], ["N", 0.8333, 1.0, 0.2278], ["N", 0.6667, 0.1667, 0.2278], ["N", 0.8333, 0.5, 0.2278], ["N", 0.0, 0.8333, 0.2278], ["N", 1.0, 0.3333, 0.2278], ["H", 0.3333, 1.0, 0.2489], ["H", 0.1667, 0.1667, 0.2489], ["H", 0.3333, 0.5, 0.2489], ["H", 0.5, 0.8333, 0.2489], ["H", 0.6667, 0.6667, 0.2489], ["H", 0.6667, 0.1667, 0.2489], ["H", 0.8333, 0.5, 0.2489], ["H", 0.0, 0.8333, 0.2489], ["H", 1.0, 0.3333, 0.2489], ["O", 0.1689, 0.8467, 0.6191], ["Y", 0.9319, 0.5223, 0.6535], ["O", 0.6118, 0.651, 0.9013], ["O", 0.5743, 0.0434, 0.8577], ["O", 0.666, 0.185, 0.9118], ["O", 0.2932, 0.882, 0.8327], ["O", 0.2309, 0.9045, 0.9037], ["O", 0.9916, 0.4505, 0.6181], ["O", 0.9056, 0.7837, 0.7239], ["O", 0.3822, 0.0198, 0.7771], ["O", 0.6199, 0.1084, 0.6727], ["O", 0.5394, 0.3404, 0.9131], ["O", 0.6567, 0.0532, 0.7935], ["Y", 0.9723, 0.1239, 0.9285], ["Y", 0.7306, 0.5173, 0.8204], ["Y", 0.1236, 0.1936, 0.8305], ["O", 0.6251, 0.5445, 0.7845], ["O", 0.7174, 0.8099, 0.621], ["Y", 0.3828, 0.1124, 0.819], ["O", 0.268, 0.9032, 0.6714], ["O", 0.3324, 0.6562, 0.9635], ["Y", 0.9687, 0.5459, 0.8693], ["O", 0.4502, 0.7702, 0.6583], ["O", 0.7009, 0.3531, 0.9634], ["Y", 0.6182, 0.3553, 0.7614], ["Y", 0.3601, 0.3333, 0.9285], ["Y", 0.6455, 0.959, 0.6434], ["Y", 0.9482, 0.6653, 0.7586], ["Y", 0.5333, 0.7531, 0.6969], ["O", 0.8572, 0.5258, 0.906], ["O", 0.8787, 0.7024, 0.6617], ["Y", 0.4623, 0.553, 0.8672], ["Mg", 0.1666, 0.4302, 0.8868], ["O", 0.3995, 0.1816, 0.6759], ["Mg", 0.0803, 0.8418, 0.8261], ["O", 0.5826, 0.1735, 0.7321], ["O", 0.206, 0.3562, 0.6742], ["Y", 0.0688, 0.8069, 0.6941], ["O", 0.7908, 0.4743, 0.731], ["Y", 0.2095, 0.0364, 0.6432], ["O", 0.5394, 0.5652, 0.6744], ["Y", 0.3651, 0.8443, 0.8757], ["O", 0.6587, 0.8446, 0.9616], ["Mg", 0.2065, 0.0418, 0.8796], ["O", 0.7584, 0.9158, 0.6783], ["O", 0.462, 0.766, 0.7778], ["Y", 0.5276, 0.9803, 0.7562], ["Y", 0.1919, 0.0076, 0.7624], ["O", 0.019, 0.0086, 0.9615], ["Y", 0.7561, 0.2723, 0.7029], ["O", 0.6387, 0.7193, 0.7305], ["Y", 0.7065, 0.5835, 0.7068], ["Y", 0.0076, 0.2613, 0.6375], ["O", 0.9338, 0.3428, 0.671], ["Y", 0.4859, 0.87, 0.8171], ["O", 0.8441, 0.4588, 0.7866], ["O", 0.0888, 0.6082, 0.6915], ["O", 0.1518, 0.7946, 0.7371], ["O", 0.1735, 0.6172, 0.8881], ["Mg", 0.5439, 0.2132, 0.9429], ["O", 0.0981, 0.0035, 0.8468], ["O", 0.0311, 0.8383, 0.7867], ["O", 0.6972, 0.4119, 0.6169], ["Y", 0.3489, 0.5353, 0.6418], ["Y", 0.7915, 0.2566, 0.8094], ["O", 0.9191, 0.2101, 0.7195], ["Mg", 0.3197, 0.8218, 0.6379], ["O", 0.5966, 0.2828, 0.8099], ["O", 0.8462, 0.1717, 0.9591], ["O", 0.3767, 0.1849, 0.6171], ["O", 0.2977, 0.661, 0.6158], ["Y", 0.3346, 0.2933, 0.702], ["O", 0.0202, 0.0315, 0.6214], ["Y", 0.5602, 0.2249, 0.643], ["O", 0.3799, 0.1675, 0.8621], ["Y", 0.5044, 0.6671, 0.936], ["O", 0.1655, 0.1247, 0.7271], ["O", 0.4471, 0.8771, 0.7157], ["O", 0.804, 0.3424, 0.8528], ["O", 0.501, 0.4182, 0.732], ["Y", 0.209, 0.6912, 0.9343], ["Mg", 0.8861, 0.8901, 0.6493], ["Y", 0.4878, 0.5974, 0.7594], ["O", 0.9356, 0.6627, 0.8394], ["O", 0.9801, 0.3032, 0.9022], ["Mg", 0.2585, 0.7182, 0.7198], ["O", 0.4742, 0.4864, 0.9619], ["Mg", 0.4396, 0.0267, 0.6932], ["O", 0.1577, 0.8102, 0.9639], ["Y", 0.0981, 0.4122, 0.7037], ["O", 0.1963, 0.3551, 0.6158], ["O", 0.796, 0.0059, 0.9049], ["Y", 0.8574, 0.368, 0.9337], ["Y", 0.6708, 0.5795, 0.6391], ["O", 0.5045, 0.0373, 0.9623], ["O", 0.3308, 0.491, 0.9094], ["O", 0.3107, 0.5689, 0.7231], ["Y", 0.5879, 0.2602, 0.8741], ["O", 0.4917, 0.5186, 0.6148], ["O", 0.2424, 0.1646, 0.7966], ["Y", 0.7996, 0.1402, 0.8717], ["O", 0.7141, 0.4173, 0.6727], ["O", 0.9191, 0.1814, 0.8329], ["Mg", 0.6912, 0.5371, 0.9001], ["O", 0.807, 0.1321, 0.6179], ["Y", 0.9333, 0.0129, 0.7112], ["Y", 0.6308, 0.9925, 0.934], ["O", 0.0454, 0.9887, 0.6765], ["O", 0.0317, 0.5102, 0.9599], ["O", 0.44, 0.8158, 0.9164], ["O", 0.494, 0.0015, 0.6203], ["O", 0.6195, 0.4781, 0.8602], ["O", 0.3524, 0.177, 0.9609], ["Y", 0.1868, 0.987, 0.9411], ["O", 0.4587, 0.7333, 0.8507], ["O", 0.2438, 0.381, 0.8554], ["O", 0.17, 0.1378, 0.9121]]}, "structure_after_r2scan": {"lattice_angstrom": [[9.567, 5.524, 0.0], [-9.567, 5.524, 0.0], [0.0, 0.0, 48.41]], "sites_fractional": [["Ga", 0.0063, 0.4942, 0.5816], ["Ga", 0.1671, 0.8324, 0.5803], ["Ga", 0.0019, 0.0063, 0.5824], ["Ga", 0.1717, 0.3349, 0.5788], ["Ga", 0.3298, 0.6655, 0.579], ["Ga", 0.3378, 0.1674, 0.5798], ["Ga", 0.4932, 0.4963, 0.5777], ["Ga", 0.6751, 0.8277, 0.5823], ["Ga", 0.4969, 0.9996, 0.581], ["Ga", 0.6715, 0.3446, 0.5804], ["Ga", 0.8383, 0.6676, 0.5717], ["Ga", 0.8264, 0.1606, 0.5797], ["N", 0.1619, 0.6648, 0.5659], ["N", 0.3332, 0.9982, 0.566], ["N", 0.1695, 0.1657, 0.5667], ["N", 0.3324, 0.502, 0.5645], ["N", 0.507, 0.834, 0.5684], ["N", 0.5024, 0.3349, 0.5658], ["N", 0.6673, 0.6626, 0.5659], ["N", 0.8334, 0.9964, 0.5669], ["N", 0.664, 0.171, 0.5676], ["N", 0.8419, 0.5016, 0.5661], ["N", 0.0019, 0.8392, 0.5669], ["N", 0.998, 0.326, 0.5664], ["Ga", 0.1655, 0.6661, 0.5262], ["Ga", 0.3338, 1.0, 0.5263], ["Ga", 0.1671, 0.1665, 0.5266], ["Ga", 0.3324, 0.5002, 0.5253], ["Ga", 0.5014, 0.8338, 0.5273], ["Ga", 0.5, 0.3329, 0.526], ["Ga", 0.6648, 0.6668, 0.5252], ["Ga", 0.8337, 0.9994, 0.5267], ["Ga", 0.6658, 0.1669, 0.5268], ["Ga", 0.8348, 0.4978, 0.5254], ["Ga", 0.0032, 0.8373, 0.5258], ["Ga", 0.9998, 0.3322, 0.5264], ["N", 0.0, 0.5, 0.5127], ["N", 0.1667, 0.8333, 0.5127], ["N", 0.0, 0.0, 0.5127], ["N", 0.1667, 0.3333, 0.5127], ["N", 0.3333, 0.6667, 0.5127], ["N", 0.3333, 0.1667, 0.5127], ["N", 0.5, 0.5, 0.5127], ["N", 0.6667, 0.8333, 0.5127], ["N", 0.5, 0.0, 0.5127], ["N", 0.6667, 0.3333, 0.5127], ["N", 0.8333, 0.6667, 0.5127], ["N", 0.8333, 0.1667, 0.5127], ["Ga", 0.0, 0.5, 0.4723], ["Ga", 0.1667, 0.8333, 0.4723], ["Ga", 0.0, 0.0, 0.4723], ["Ga", 0.1667, 0.3333, 0.4723], ["Ga", 0.3333, 0.6667, 0.4723], ["Ga", 0.3333, 0.1667, 0.4723], ["Ga", 0.5, 0.5, 0.4723], ["Ga", 0.6667, 0.8333, 0.4723], ["Ga", 0.5, 0.0, 0.4723], ["Ga", 0.6667, 0.3333, 0.4723], ["Ga", 0.8333, 0.6667, 0.4723], ["Ga", 0.8333, 0.1667, 0.4723], ["N", 0.1667, 0.6667, 0.4591], ["N", 0.3333, 1.0, 0.4591], ["N", 0.1667, 0.1667, 0.4591], ["N", 0.3333, 0.5, 0.4591], ["N", 0.5, 0.8333, 0.4591], ["N", 0.5, 0.3333, 0.4591], ["N", 0.6667, 0.6667, 0.4591], ["N", 0.8333, 1.0, 0.4591], ["N", 0.6667, 0.1667, 0.4591], ["N", 0.8333, 0.5, 0.4591], ["N", 0.0, 0.8333, 0.4591], ["N", 1.0, 0.3333, 0.4591], ["Ga", 0.1667, 0.6667, 0.4186], ["Ga", 0.3333, 1.0, 0.4186], ["Ga", 0.1667, 0.1667, 0.4186], ["Ga", 0.3333, 0.5, 0.4186], ["Ga", 0.5, 0.8333, 0.4186], ["Ga", 0.5, 0.3333, 0.4186], ["Ga", 0.6667, 0.6667, 0.4186], ["Ga", 0.8333, 1.0, 0.4186], ["Ga", 0.6667, 0.1667, 0.4186], ["Ga", 0.8333, 0.5, 0.4186], ["Ga", 0.0, 0.8333, 0.4186], ["Ga", 1.0, 0.3333, 0.4186], ["N", 0.0, 0.5, 0.4054], ["N", 0.1667, 0.8333, 0.4054], ["N", 0.0, 0.0, 0.4054], ["N", 0.1667, 0.3333, 0.4054], ["N", 0.3333, 0.6667, 0.4054], ["N", 0.3333, 0.1667, 0.4054], ["N", 0.5, 0.5, 0.4054], ["N", 0.6667, 0.8333, 0.4054], ["N", 0.5, 0.0, 0.4054], ["N", 0.6667, 0.3333, 0.4054], ["N", 0.8333, 0.6667, 0.4054], ["N", 0.8333, 0.1667, 0.4054], ["Ga", 0.0, 0.5, 0.365], ["Ga", 0.1667, 0.8333, 0.365], ["Ga", 0.0, 0.0, 0.365], ["Ga", 0.1667, 0.3333, 0.365], ["Ga", 0.3333, 0.6667, 0.365], ["Ga", 0.3333, 0.1667, 0.365], ["Ga", 0.5, 0.5, 0.365], ["Ga", 0.6667, 0.8333, 0.365], ["Ga", 0.5, 0.0, 0.365], ["Ga", 0.6667, 0.3333, 0.365], ["Ga", 0.8333, 0.6667, 0.365], ["Ga", 0.8333, 0.1667, 0.365], ["N", 0.1667, 0.6667, 0.3518], ["N", 0.3333, 1.0, 0.3518], ["N", 0.1667, 0.1667, 0.3518], ["N", 0.3333, 0.5, 0.3518], ["N", 0.5, 0.8333, 0.3518], ["N", 0.5, 0.3333, 0.3518], ["N", 0.6667, 0.6667, 0.3518], ["N", 0.8333, 1.0, 0.3518], ["N", 0.6667, 0.1667, 0.3518], ["N", 0.8333, 0.5, 0.3518], ["N", 0.0, 0.8333, 0.3518], ["N", 1.0, 0.3333, 0.3518], ["H", 0.3333, 1.0, 0.3307], ["H", 0.1667, 0.1667, 0.3307], ["H", 0.3333, 0.5, 0.3307], ["H", 0.5, 0.8333, 0.3307], ["H", 0.6667, 0.6667, 0.3307], ["H", 0.6667, 0.1667, 0.3307], ["H", 0.8333, 0.5, 0.3307], ["H", 0.0, 0.8333, 0.3307], ["H", 1.0, 0.3333, 0.3307], ["Ga", 0.0064, 0.505, 0.9968], ["Ga", 0.1655, 0.8274, 0.0016], ["Ga", 0.9955, 0.9996, 0.9995], ["Ga", 0.1673, 0.3364, 0.0071], ["Ga", 0.3315, 0.6686, 0.0001], ["Ga", 0.3372, 0.1688, 0.9995], ["Ga", 0.4953, 0.4949, 0.9986], ["Ga", 0.6629, 0.8372, 0.9981], ["Ga", 0.4971, 0.0037, 0.9988], ["Ga", 0.6696, 0.3347, 0.999], ["Ga", 0.8327, 0.6669, 0.0063], ["Ga", 0.8297, 0.165, 0.997], ["N", 0.1646, 0.6628, 0.0146], ["N", 0.3293, 0.0001, 0.0135], ["N", 0.1673, 0.1672, 0.0129], ["N", 0.3348, 0.5023, 0.0143], ["N", 0.4979, 0.8367, 0.0131], ["N", 0.5021, 0.3342, 0.0131], ["N", 0.6633, 0.6665, 0.0119], ["N", 0.8312, 0.0008, 0.0126], ["N", 0.6682, 0.168, 0.013], ["N", 0.8381, 0.502, 0.0128], ["N", 0.9992, 0.8352, 0.0138], ["N", 0.9971, 0.3331, 0.0121], ["Ga", 0.1663, 0.6655, 0.0538], ["Ga", 0.3339, 0.0002, 0.0534], ["Ga", 0.1673, 0.1652, 0.0539], ["Ga", 0.3352, 0.5023, 0.0544], ["Ga", 0.4997, 0.8346, 0.053], ["Ga", 0.5006, 0.3334, 0.0532], ["Ga", 0.6645, 0.6671, 0.0534], ["Ga", 0.8324, 0.0005, 0.0528], ["Ga", 0.6667, 0.1662, 0.0529], ["Ga", 0.8341, 0.4984, 0.0536], ["Ga", 0.0014, 0.8349, 0.0543], ["Ga", 0.9969, 0.333, 0.0534], ["N", 0.0, 0.5, 0.0669], ["N", 0.1667, 0.8333, 0.0669], ["N", 0.0, 0.0, 0.0669], ["N", 0.1667, 0.3333, 0.0669], ["N", 0.3333, 0.6667, 0.0669], ["N", 0.3333, 0.1667, 0.0669], ["N", 0.5, 0.5, 0.0669], ["N", 0.6667, 0.8333, 0.0669], ["N", 0.5, 0.0, 0.0669], ["N", 0.6667, 0.3333, 0.0669], ["N", 0.8333, 0.6667, 0.0669], ["N", 0.8333, 0.1667, 0.0669], ["Ga", 0.0, 0.5, 0.1073], ["Ga", 0.1667, 0.8333, 0.1073], ["Ga", 0.0, 0.0, 0.1073], ["Ga", 0.1667, 0.3333, 0.1073], ["Ga", 0.3333, 0.6667, 0.1073], ["Ga", 0.3333, 0.1667, 0.1073], ["Ga", 0.5, 0.5, 0.1073], ["Ga", 0.6667, 0.8333, 0.1073], ["Ga", 0.5, 0.0, 0.1073], ["Ga", 0.6667, 0.3333, 0.1073], ["Ga", 0.8333, 0.6667, 0.1073], ["Ga", 0.8333, 0.1667, 0.1073], ["N", 0.1667, 0.6667, 0.1205], ["N", 0.3333, 1.0, 0.1205], ["N", 0.1667, 0.1667, 0.1205], ["N", 0.3333, 0.5, 0.1205], ["N", 0.5, 0.8333, 0.1205], ["N", 0.5, 0.3333, 0.1205], ["N", 0.6667, 0.6667, 0.1205], ["N", 0.8333, 1.0, 0.1205], ["N", 0.6667, 0.1667, 0.1205], ["N", 0.8333, 0.5, 0.1205], ["N", 0.0, 0.8333, 0.1205], ["N", 1.0, 0.3333, 0.1205], ["Ga", 0.1667, 0.6667, 0.1609], ["Ga", 0.3333, 1.0, 0.1609], ["Ga", 0.1667, 0.1667, 0.1609], ["Ga", 0.3333, 0.5, 0.1609], ["Ga", 0.5, 0.8333, 0.1609], ["Ga", 0.5, 0.3333, 0.1609], ["Ga", 0.6667, 0.6667, 0.1609], ["Ga", 0.8333, 1.0, 0.1609], ["Ga", 0.6667, 0.1667, 0.1609], ["Ga", 0.8333, 0.5, 0.1609], ["Ga", 0.0, 0.8333, 0.1609], ["Ga", 1.0, 0.3333, 0.1609], ["N", 0.0, 0.5, 0.1742], ["N", 0.1667, 0.8333, 0.1742], ["N", 0.0, 0.0, 0.1742], ["N", 0.1667, 0.3333, 0.1742], ["N", 0.3333, 0.6667, 0.1742], ["N", 0.3333, 0.1667, 0.1742], ["N", 0.5, 0.5, 0.1742], ["N", 0.6667, 0.8333, 0.1742], ["N", 0.5, 0.0, 0.1742], ["N", 0.6667, 0.3333, 0.1742], ["N", 0.8333, 0.6667, 0.1742], ["N", 0.8333, 0.1667, 0.1742], ["Ga", 0.0, 0.5, 0.2146], ["Ga", 0.1667, 0.8333, 0.2146], ["Ga", 0.0, 0.0, 0.2146], ["Ga", 0.1667, 0.3333, 0.2146], ["Ga", 0.3333, 0.6667, 0.2146], ["Ga", 0.3333, 0.1667, 0.2146], ["Ga", 0.5, 0.5, 0.2146], ["Ga", 0.6667, 0.8333, 0.2146], ["Ga", 0.5, 0.0, 0.2146], ["Ga", 0.6667, 0.3333, 0.2146], ["Ga", 0.8333, 0.6667, 0.2146], ["Ga", 0.8333, 0.1667, 0.2146], ["N", 0.1667, 0.6667, 0.2278], ["N", 0.3333, 1.0, 0.2278], ["N", 0.1667, 0.1667, 0.2278], ["N", 0.3333, 0.5, 0.2278], ["N", 0.5, 0.8333, 0.2278], ["N", 0.5, 0.3333, 0.2278], ["N", 0.6667, 0.6667, 0.2278], ["N", 0.8333, 1.0, 0.2278], ["N", 0.6667, 0.1667, 0.2278], ["N", 0.8333, 0.5, 0.2278], ["N", 0.0, 0.8333, 0.2278], ["N", 1.0, 0.3333, 0.2278], ["H", 0.3333, 1.0, 0.2489], ["H", 0.1667, 0.1667, 0.2489], ["H", 0.3333, 0.5, 0.2489], ["H", 0.5, 0.8333, 0.2489], ["H", 0.6667, 0.6667, 0.2489], ["H", 0.6667, 0.1667, 0.2489], ["H", 0.8333, 0.5, 0.2489], ["H", 0.0, 0.8333, 0.2489], ["H", 1.0, 0.3333, 0.2489], ["O", 0.1643, 0.8418, 0.6175], ["Y", 0.9046, 0.4999, 0.6529], ["O", 0.5875, 0.6272, 0.9038], ["O", 0.5922, 0.0514, 0.8504], ["O", 0.6495, 0.1756, 0.9097], ["O", 0.3193, 0.8558, 0.8262], ["O", 0.1819, 0.866, 0.9058], ["O", 0.9856, 0.4453, 0.6184], ["O", 0.8665, 0.7346, 0.7217], ["O", 0.3601, 0.0668, 0.7715], ["O", 0.5955, 0.0899, 0.6719], ["O", 0.504, 0.3148, 0.9108], ["O", 0.6052, 0.0516, 0.7899], ["Y", 0.9533, 0.1085, 0.9286], ["Y", 0.6851, 0.4978, 0.8192], ["Y", 0.0901, 0.1732, 0.8345], ["O", 0.551, 0.4859, 0.7844], ["O", 0.7065, 0.8055, 0.6203], ["Y", 0.358, 0.0627, 0.8184], ["O", 0.2434, 0.8811, 0.6713], ["O", 0.3157, 0.6544, 0.9634], ["Y", 0.942, 0.5574, 0.8683], ["O", 0.438, 0.7626, 0.6577], ["O", 0.6851, 0.3479, 0.9621], ["Y", 0.5562, 0.3023, 0.7614], ["Y", 0.3374, 0.3243, 0.9291], ["Y", 0.6323, 0.9528, 0.642], ["Y", 0.9067, 0.6235, 0.7575], ["Y", 0.5313, 0.7556, 0.6957], ["O", 0.8397, 0.5202, 0.9068], ["O", 0.8782, 0.6974, 0.6565], ["Y", 0.4409, 0.5415, 0.8697], ["Mg", 0.144, 0.4255, 0.8866], ["O", 0.3709, 0.1606, 0.6754], ["Mg", 0.9902, 0.8525, 0.8239], ["O", 0.5389, 0.1299, 0.7282], ["O", 0.1819, 0.3393, 0.6751], ["Y", 0.0414, 0.7847, 0.6934], ["O", 0.7414, 0.4275, 0.7325], ["Y", 0.1926, 0.0193, 0.6431], ["O", 0.5254, 0.5632, 0.6735], ["Y", 0.3388, 0.8342, 0.8731], ["O", 0.6445, 0.8395, 0.9611], ["Mg", 0.1646, 0.0078, 0.8821], ["O", 0.743, 0.9061, 0.6774], ["O", 0.4517, 0.7546, 0.7781], ["Y", 0.4591, 0.9466, 0.7568], ["Y", 0.1355, 0.9674, 0.7639], ["O", 0.0054, 0.0004, 0.9622], ["Y", 0.7261, 0.2468, 0.7038], ["O", 0.5976, 0.6819, 0.7299], ["Y", 0.6557, 0.5379, 0.7085], ["Y", 0.9976, 0.2513, 0.6382], ["O", 0.9051, 0.3211, 0.6707], ["Y", 0.513, 0.8601, 0.8183], ["O", 0.7895, 0.4266, 0.7883], ["O", 0.0565, 0.5852, 0.6933], ["O", 0.1294, 0.7767, 0.7403], ["O", 0.1503, 0.6104, 0.8843], ["Mg", 0.5273, 0.2061, 0.9418], ["O", 0.0256, 0.9836, 0.8556], ["O", 0.9508, 0.7924, 0.7843], ["O", 0.6897, 0.4013, 0.6176], ["Y", 0.3385, 0.5263, 0.6423], ["Y", 0.7465, 0.2335, 0.8132], ["O", 0.8877, 0.1818, 0.7186], ["Mg", 0.306, 0.8104, 0.6374], ["O", 0.5547, 0.2609, 0.8197], ["O", 0.8328, 0.1653, 0.9588], ["O", 0.3604, 0.1736, 0.6172], ["O", 0.2923, 0.6527, 0.6152], ["Y", 0.284, 0.2469, 0.7026], ["O", 0.0107, 0.0241, 0.6209], ["Y", 0.5395, 0.2138, 0.6436], ["O", 0.3442, 0.066, 0.8645], ["Y", 0.4835, 0.6594, 0.9367], ["O", 0.1176, 0.0894, 0.7302], ["O", 0.4134, 0.8434, 0.7158], ["O", 0.7918, 0.3442, 0.8553], ["O", 0.4539, 0.3766, 0.7305], ["Y", 0.1891, 0.6833, 0.9326], ["Mg", 0.8739, 0.8816, 0.6481], ["Y", 0.4398, 0.5697, 0.7587], ["O", 0.888, 0.6623, 0.8386], ["O", 0.9674, 0.2913, 0.9039], ["Mg", 0.2242, 0.688, 0.7209], ["O", 0.4578, 0.4789, 0.962], ["Mg", 0.4167, 0.0036, 0.6936], ["O", 0.1467, 0.8012, 0.9647], ["Y", 0.0647, 0.3867, 0.7046], ["O", 0.1862, 0.3476, 0.6162], ["O", 0.7765, 0.9965, 0.9049], ["Y", 0.8439, 0.3596, 0.9329], ["Y", 0.6594, 0.5712, 0.6399], ["O", 0.4937, 0.0344, 0.9621], ["O", 0.3033, 0.4841, 0.911], ["O", 0.2519, 0.5281, 0.7296], ["Y", 0.5574, 0.2392, 0.8706], ["O", 0.4829, 0.5108, 0.6149], ["O", 0.1534, 0.0517, 0.8064], ["Y", 0.7909, 0.1421, 0.8731], ["O", 0.6867, 0.4056, 0.6728], ["O", 0.8956, 0.1708, 0.8319], ["Mg", 0.6632, 0.5108, 0.9011], ["O", 0.8001, 0.1253, 0.6173], ["Y", 0.9021, 0.9894, 0.7116], ["Y", 0.6115, 0.9837, 0.9329], ["O", 0.0283, 0.9779, 0.6774], ["O", 0.016, 0.5023, 0.9593], ["O", 0.4194, 0.8104, 0.9146], ["O", 0.4833, 0.9955, 0.6193], ["O", 0.5869, 0.458, 0.8608], ["O", 0.3393, 0.1714, 0.9611], ["Y", 0.171, 0.9762, 0.9425], ["O", 0.4529, 0.7268, 0.854], ["O", 0.2254, 0.3627, 0.8573], ["O", 0.1545, 0.1255, 0.9131]]}, "definitions": "The barrier for holes is the channel's valence edge less the insulator's, and that for electrons is the insulator's conduction edge less the channel's. By our own rule, the glass's valence edge passes over one filled level for every 20 anions, which in oxides usually puts it 0.2 to 0.7 eV under the highest, and with nitrogen can put it further. Its conduction edge passes over up to as many empty levels that are spread over fewer than ten atoms.", "run_times": ["r²SCAN and HSE06 on the channel's crystal (4 atoms): 11 s on 16 vCPUs (Intel Xeon).", "melt, quench and vibrations of the glass with PET-MAD, 6 runs (108 atoms): 1,664 to 1,764 s each on 4 vCPUs (AMD EPYC).", "r²SCAN relaxation of the glass in the DFT code, 6 runs (108 atoms): 193 to 602 s each on 16 vCPUs (AMD EPYC, Intel Xeon).", "levels of the glass in the DFT code, once with HSE06 and twice with dielectric-dependent PBE0, 6 runs (108 atoms): 225 to 496 s each on 16 vCPUs (AMD EPYC, Intel Xeon).", "melt and quench of the insulator on the channel with PET-MAD, 10 runs (285 atoms): 675 to 1,600 s each on 16 vCPUs (AMD EPYC, Intel Xeon).", "r²SCAN relaxation of the stack in the DFT code, 10 runs (375 atoms): 264 to 811 s each on 16 vCPUs (AMD EPYC, Intel Xeon)."]}